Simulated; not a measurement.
{"formula": "Rb3AsO4", "space_group": "Pnma", "property": "relaxed structure and formation energy", "method": {"name": "r²SCAN", "program": "dft", "known_error": "On oxides and halides in our tests, it missed measured formation enthalpies by 0.07 eV per atom and volumes by 1% on average. Its competing phases and elements may have used one too. Put on one zero, their energies agreed within 0.13 meV per atom in nine of ten, but about one magnetic run in fifty ended in another state."}, "notes": ["A learned potential took the relaxation's first steps, and DFT finished it. No distortion of lower symmetry was looked for, except any that an order of spins or orbitals brings, so the crystal may be unstable against one.", "The hull is built from a list of measured and predicted phases of these elements, in the same method. Most of those were relaxed by a learned potential and then loosely by DFT, which in a few left the potential's cell as it was.", "A label such as Rb1 counts that element's sites, in the structure's order.", "The formation energy is relative to bcc Rb, black As (not its usual form) and O₂ molecules.", "The gap in r²SCAN is typically 20 to 30% too narrow, by our tests."], "structure": {"cell": {"a": 11.938, "b": 8.595, "c": 6.365}, "sites": [["Rb", "4c", 0.0701, 0.25, 0.138], ["Rb", "8d", 0.1446, 0.007, 0.696], ["As", "4c", 0.3859, 0.25, 0.7805], ["O", "4c", 0.266, 0.25, 0.925], ["O", "4c", 0.4962, 0.25, 0.9506], ["O", "8d", 0.1092, 0.5874, 0.1294]], "relaxed_in": "r²SCAN", "before_relaxation": {"source": "a calculated one from the Materials Cloud three-dimensional crystals database, as copied in the data set Massive Atomic Diversity", "space_group": "Pnma", "cell": {"a": 11.916, "b": 8.584, "c": 6.366}, "sites": [["Rb", "4c", 0.0688, 0.25, 0.1376], ["Rb", "8d", 0.1459, 0.0077, 0.6953], ["As", "4c", 0.3861, 0.25, 0.7799], ["O", "4c", 0.264, 0.25, 0.9292], ["O", "4c", 0.4994, 0.25, 0.9523], ["O", "8d", 0.1097, 0.584, 0.1252]]}}, "values": {"formation_energy_eV_per_atom": -1.857, "energy_above_hull_meV_per_atom": 0, "cohesive_energy_eV_per_atom": 3.92, "band_gap_eV": 4.17, "gap_is_direct": false, "least_direct_gap_eV": 4.19, "density_g_per_cm3": 4.02, "volume_Å3_per_atom": 20.41, "magnetic_order": "none", "dimensions_of_bonding": 3, "is_polar": false, "nearest_neighbours_Å": {"As–O": 1.7, "Rb–O": 2.7}, "neighbours": {"Rb1": "6 O at 2.70 to 3.07 Å", "Rb2": "7 O at 2.89 to 3.30 Å [1 more O at 3.72 Å]", "As": "4 O at 1.70 Å [AsO₄ tetrahedron]", "O1": "1 As at 1.70 Å and 5 Rb (1 at 2.70, 2 at 2.93 and 2 at 3.00 Å)", "O2": "1 As at 1.70 Å and 5 Rb (1 at 2.76, 2 at 2.89 and 2 at 3.19 Å)", "O3": "1 As at 1.70 Å and 5 Rb at 2.91 to 3.30 Å"}, "shortest_distances_of_other_pairs_Å": {"Rb–As": 3.45, "Rb–Rb": 3.55}, "lowest_mixture_of_other_formulas": [{"formula": "Rb4As2O7", "space_group": "P1", "share_of_atoms": 0.812, "formation_energy_eV_per_atom": -1.809, "structure_is_by_analogy": true}, {"formula": "Rb2O", "space_group": "Fm-3m", "share_of_atoms": 0.188, "formation_energy_eV_per_atom": -1.059, "structure_is_from": "the Materials Project"}], "energy_above_that_mixture_meV_per_atom": -189}, "measured": ["Measured on Rb3AsO4 (phase not stated): formation enthalpy -1669 kJ/mol (single crystal, 298.15 K).", "Measured on Rb3AsO4 (phase not stated): formation enthalpy -2.1623 eV/atom (single crystal, 298.15 K)."], "notes_on_the_results": {"notes": ["Only estimates put some other structures of this formula higher, so one may still be lower. They rest partly on a stored DFT result in the DFT code's r²SCAN+rVV10, shifted by a fit to the scale of the DFT code's r²SCAN, and partly on a structure that a learned potential relaxed, and DFT didn't. The nearest are in space groups Pmmn and Pmn2_1, and are estimated to lie about 15 and 60 meV per atom higher.", "The relaxed crystal is itself among the listed phases, one built by analogy with a form of Rb₃PO₄.", "No moments survive from a start with parallel spins.", "The band gap is indirect, from a point near k = (0, 0, 0.3) to Γ. At their nearest, the two edges' k-points lie 0.30 Å⁻¹ apart. The least direct gap lies at Γ. Here k is in the reciprocal axes of the conventional cell."]}, "run_times": {"relaxation_and_ground_state": ["The learned potential PET-MAD, first guess at the structure, which DFT may not use (32 atoms): 39 s on 4 vCPUs (AMD EPYC).", "r²SCAN single point, 2 runs (32 atoms): 15 s (18 k-points, spin-polarised) and 19 s (72 k-points) on 16 vCPUs (AMD EPYC).", "r²SCAN relaxation (32 atoms, 18 k-points, 4 steps): 15 s on 16 vCPUs (AMD EPYC).", "r²SCAN single point with band energies, 2 runs (32 atoms, 18 k-points): 12 s (bands at 11 k-points) and 21 s (bands at 55 k-points) on 16 vCPUs (AMD EPYC).", "Together these used 24 vCPU-minutes."]}}